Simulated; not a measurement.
{"material": "Cmcm LaRh(010) on Pmmn Cu₃Sn(001)", "family": "joints between two conductors", "design": {"substrate": "Cu3Sn", "film": "LaRh", "fit": 1}, "method": "One abrupt interface between two stoichiometric slabs in vacuum, at 0 K, with the film strained to the substrate. Indices are on the axes of each space group's standard setting. Each crystal was relaxed beforehand in r²SCAN+rVV10 in VASP. The learned potential PET-MAD ranked its faces and endings, and with D3 chose the arrangement, and but for magnetic metals and some other magnets set the film's thinning and inner displacements and each slab's far face, which DFT holds as they are. r²SCAN+rVV10 in our DFT code (PAW, 480 eV, dipole correction) relaxed up to 6 Å on each side of the interface, and the same atoms of each slab alone, for up to three pairs of endings. The values are those of the pair with the highest work of separation less the cost of its two cuts, which is the potential's less what the bare slabs gain in DFT.", "check_against_measurements": {"summary": "The works were compared with published values for 30 pairs. The 6 pairs of solid elements, whose values rest on estimated surface energies, were 0.27 J/m² off (root mean square), but the 24 of a metal on a carbide, nitride or boride, mostly measured as liquid drops and then raised by 28% (the median by which the solid metals' calculated surface energies exceed their liquids' measured surface tensions), were 1.3 J/m² too high on average, and their differences hardly beat predicting none (1.15 against 1.26 J/m²). The work functions of 41 faces, nearly all of elements, were 0.31 eV off, and 0.11 eV too low on average. Works between other compounds, and the distance, are unchecked. About a fifth of the library was added after this comparison: most of its magnets, ordered alloys and semimetals, every crystal of over 24 atoms, and those with Pr, Nd or a noble gas.", "properties": {"work of separation": {"bar": "missed, with an error in a change of 1.18 J/m², against a bar of 0.45 and 1.44 for predicting no change", "least_change_taken_as_resolved": "1.45 J/m²"}, "contact potential": {"bar": "missed, with an error in a change of 0.41 eV, against a bar of 0.30 and 0.82 for predicting no change", "least_change_taken_as_resolved": "0.45 eV"}}}, "warnings": ["Nothing tests how far the two crystals would react in time, or whether this interface could be grown. Other faces, endings or oxygen contents can give very different values."], "substrate": {"formula": "Cu3Sn", "space_group": "Pmmn", "lattice_lengths_A": [4.282, 5.459, 4.757], "face": "(001)", "cells_in_the_ending": 1, "outer_planes_before_relaxing": "CuSn, Cu₂ at 0.9 Å, Cu₂ at 2.4 Å", "on_the_relaxed_bare_face": "each element's outermost atom lies at a depth of 0.0 Å for Sn and 0.5 Å for Cu", "bare_work_function_eV": 4.64}, "film": {"formula": "LaRh", "space_group": "Cmcm", "lattice_lengths_A": [3.966, 11.513, 4.098], "face": "(010)", "cells_in_the_ending": 1, "outer_planes_before_relaxing": "La, Rh at 0.6 Å, Rh at 2.6 Å", "on_the_relaxed_bare_face": "each element's outermost atom lies at a depth of 0.0 Å for La and 0.6 Å for Rh", "note": "The lattice lengths are the unstrained crystal's, and the bare levels the strained film's.", "bare_work_function_eV": 2.87}, "fit": "4 cells of LaRh(010) on 3 of Cu₃Sn(001), with [001] along [100], in 70.1 Å² and 104 atoms; the film is strained by +4.5% and +3.2% in the plane and −6.8% along its normal", "values": {"work_of_separation_J_per_m2": 2.28, "shortest_distance_across_A": 2.68, "contact_potential_eV": -1.77}, "standard_errors": {}, "definitions": {"work_of_separation_J_per_m2": "The energy to part the interface into two relaxed slabs, with the film still strained.", "shortest_distance_across_A": "The shortest distance between an atom of the substrate and one of the film.", "contact_potential_eV": "The film's work function less the substrate's, on the bare faces that join."}, "search": ["the learned potential PET-MAD, with D3's dispersion, relaxed 32 placings, and has a work of separation of 2.47 J/m² for this one", "Cu₃Sn ends, before relaxing and in one cell of its face, in CuSn, Cu₂ at 0.9 Å, Cu₂ at 2.4 Å", "LaRh ends, before relaxing and in one cell of its face, in La, Rh at 0.6 Å, Rh at 2.6 Å"], "other_endings": [], "bonding": "shortest distance across 2.68 Å (Rh–Sn, the film's atom first); contacts within 1.17 times their covalent radii and 0.7 Å of both atoms' shortest: Rh–Sn 4.3 per nm² at 2.68–2.72 Å, Rh–Cu 4.3 per nm² at 2.71–3.05 Å, La–Cu 14.3 per nm² at 3.09–3.47 Å, La–Sn 5.7 per nm² at 3.27 Å", "structure": {"cell_A": [[4.282, 0.0, 0.0], [0.0, 16.378, 0.0], [0.0, 0.0, 36.0]], "symbols": "Sn Cu Cu Cu Cu Cu Cu Sn Sn Cu Cu Cu Cu Cu Cu Sn Sn Cu Cu Cu Cu Cu Cu Sn Sn Cu Cu Cu Cu Cu Cu Sn Sn Cu Cu Cu Cu Cu Cu Sn Sn Cu Cu Cu Cu Cu Cu Sn Sn Cu Cu Cu Cu Cu Cu Sn Sn Cu Cu Cu Cu Cu Cu Sn Sn Cu Cu Cu Cu Cu Cu Sn La Rh Rh La La Rh Rh La La Rh Rh La La Rh Rh La La Rh Rh La La Rh Rh La La Rh Rh La La Rh Rh La", "substrate_atoms": 72, "positions_from_the_learned_potential_A": [[2.14, 0.0, 6.5], [2.14, 2.73, 6.9], [4.28, 4.07, 7.43], [0.0, 1.39, 7.42], [2.14, 4.15, 8.95], [2.14, 1.31, 8.95], [4.28, 0.0, 9.57], [0.0, 2.73, 9.8], [2.14, 0.0, 11.31], [2.14, 2.73, 11.49], [0.0, 4.08, 12.18], [0.0, 1.38, 12.18], [2.14, 4.11, 13.67], [2.14, 1.35, 13.67], [0.0, 16.36, 14.35], [0.0, 2.73, 14.49], [2.14, 0.03, 16.03], [2.14, 2.73, 16.11], [0.0, 4.0, 16.9], [0.0, 1.45, 16.91], [2.14, 4.03, 18.34], [2.14, 1.43, 18.33], [0.0, 0.05, 18.99], [0.01, 2.74, 19.45], [2.14, 5.46, 6.5], [2.14, 8.19, 6.9], [4.28, 9.53, 7.43], [0.0, 6.85, 7.42], [2.14, 9.61, 8.95], [2.14, 6.77, 8.95], [4.28, 5.46, 9.57], [0.0, 8.19, 9.8], [2.14, 5.46, 11.31], [2.14, 8.19, 11.49], [0.0, 9.54, 12.18], [0.0, 6.84, 12.18], [2.14, 9.57, 13.67], [2.14, 6.81, 13.67], [0.0, 5.48, 14.34], [0.0, 8.21, 14.53], [2.14, 5.43, 16.03], [2.15, 8.2, 16.26], [0.0, 9.58, 16.97], [0.0, 6.83, 16.82], [2.14, 9.63, 18.42], [2.14, 6.7, 18.37], [0.0, 5.41, 18.97], [4.28, 8.06, 19.18], [2.14, 10.92, 6.5], [2.14, 13.65, 6.9], [4.28, 14.99, 7.43], [0.0, 12.31, 7.42], [2.14, 15.07, 8.95], [2.14, 12.23, 8.95], [4.28, 10.92, 9.57], [0.0, 13.65, 9.8], [2.14, 10.92, 11.31], [2.14, 13.65, 11.49], [0.0, 15.0, 12.18], [0.0, 12.3, 12.18], [2.14, 15.03, 13.67], [2.14, 12.27, 13.67], [0.0, 10.92, 14.34], [0.0, 13.63, 14.54], [2.14, 10.92, 16.04], [2.14, 13.64, 16.27], [0.0, 15.02, 16.82], [4.28, 12.26, 16.97], [2.14, 15.15, 18.37], [2.14, 12.2, 18.42], [0.01, 10.92, 19.36], [0.0, 13.77, 19.18], [0.01, 10.92, 29.5], [2.14, 12.96, 28.9], [0.01, 8.9, 27.06], [2.15, 10.94, 26.55], [0.01, 8.84, 24.33], [2.16, 10.94, 23.93], [0.01, 10.93, 22.11], [2.14, 12.83, 21.43], [0.01, 15.02, 29.5], [2.14, 0.67, 28.9], [0.01, 12.99, 27.06], [2.15, 15.04, 26.55], [0.01, 13.04, 24.33], [2.15, 15.03, 23.65], [0.0, 14.95, 21.61], [2.15, 0.56, 21.28], [0.01, 2.73, 29.5], [2.14, 4.77, 28.9], [0.01, 0.71, 27.06], [2.15, 2.75, 26.55], [0.01, 0.68, 24.25], [2.13, 2.76, 23.8], [4.27, 2.74, 22.13], [2.15, 4.93, 21.29], [0.01, 6.83, 29.5], [2.14, 8.86, 28.9], [0.01, 4.81, 27.06], [2.15, 6.85, 26.55], [0.01, 4.82, 24.26], [2.13, 6.86, 23.66], [4.27, 6.91, 21.63], [2.14, 9.04, 21.43]], "relaxed_positions_A": [[2.14, 0.0, 6.5], [2.14, 2.73, 6.9], [4.28, 4.07, 7.43], [0.0, 1.39, 7.42], [2.14, 4.15, 8.95], [2.14, 1.31, 8.95], [4.28, 0.0, 9.57], [0.0, 2.73, 9.8], [2.14, 0.0, 11.31], [2.14, 2.73, 11.49], [0.0, 4.08, 12.18], [0.0, 1.38, 12.18], [2.14, 4.11, 13.67], [2.14, 1.35, 13.67], [0.0, 16.36, 14.32], [0.0, 2.73, 14.54], [2.14, 0.02, 16.05], [2.14, 2.73, 16.16], [0.0, 4.01, 16.96], [0.0, 1.45, 16.96], [2.14, 4.05, 18.37], [2.14, 1.42, 18.37], [0.0, 0.04, 19.01], [0.0, 2.74, 19.52], [2.14, 5.46, 6.5], [2.14, 8.19, 6.9], [4.28, 9.53, 7.43], [0.0, 6.85, 7.42], [2.14, 9.61, 8.95], [2.14, 6.77, 8.95], [4.28, 5.46, 9.57], [0.0, 8.19, 9.8], [2.14, 5.46, 11.31], [2.14, 8.19, 11.49], [0.0, 9.54, 12.18], [0.0, 6.84, 12.18], [2.14, 9.57, 13.67], [2.14, 6.81, 13.67], [0.0, 5.47, 14.32], [0.0, 8.21, 14.57], [2.14, 5.44, 16.05], [2.14, 8.2, 16.26], [0.0, 9.58, 17.01], [0.0, 6.84, 16.87], [2.14, 9.61, 18.45], [2.14, 6.73, 18.39], [0.0, 5.43, 19.0], [4.28, 8.08, 19.24], [2.14, 10.92, 6.5], [2.14, 13.65, 6.9], [4.28, 14.99, 7.43], [0.0, 12.31, 7.42], [2.14, 15.07, 8.95], [2.14, 12.23, 8.95], [4.28, 10.92, 9.57], [0.0, 13.65, 9.8], [2.14, 10.92, 11.31], [2.14, 13.65, 11.49], [0.0, 15.0, 12.18], [0.0, 12.3, 12.18], [2.14, 15.03, 13.67], [2.14, 12.27, 13.67], [0.0, 10.92, 14.31], [0.0, 13.63, 14.57], [2.14, 10.92, 16.06], [2.14, 13.64, 16.27], [0.0, 15.01, 16.87], [4.28, 12.26, 17.01], [2.14, 15.12, 18.39], [2.14, 12.22, 18.45], [0.0, 10.92, 19.4], [0.0, 13.76, 19.23], [0.0, 10.92, 29.72], [2.13, 12.95, 29.13], [0.0, 8.89, 27.28], [2.14, 10.94, 26.77], [0.0, 8.85, 24.46], [2.14, 10.94, 24.02], [0.0, 10.94, 22.11], [2.14, 12.82, 21.52], [0.0, 15.01, 29.72], [2.13, 0.67, 29.13], [0.0, 12.99, 27.28], [2.14, 15.03, 26.77], [0.0, 13.03, 24.46], [2.14, 15.03, 23.72], [0.0, 14.98, 21.66], [2.14, 0.58, 21.34], [0.0, 2.73, 29.72], [2.13, 4.76, 29.13], [0.0, 0.7, 27.28], [2.14, 2.75, 26.77], [0.0, 0.67, 24.41], [2.14, 2.75, 23.9], [4.28, 2.74, 22.2], [2.14, 4.91, 21.34], [0.0, 6.82, 29.72], [2.13, 8.85, 29.13], [0.0, 4.8, 27.28], [2.14, 6.84, 26.77], [0.0, 4.83, 24.41], [2.14, 6.84, 23.73], [4.28, 6.88, 21.68], [2.14, 9.05, 21.51]], "largest_force_eV_per_A": 0.032}, "run_times": ["structure search with the learned potential PET-MAD and D3 (104 atoms): 193 s on 16 vCPUs (AMD EPYC).", "r²SCAN+rVV10 relaxation of a slab in our DFT code, 2 runs (72 to 104 atoms): 344 to 390 s each on 16 vCPUs (Intel Xeon).", "r²SCAN+rVV10 single point of a slab in our DFT code, 2 runs (72 to 104 atoms): 53 to 267 s each on 16 vCPUs (AMD EPYC, Intel Xeon).", "r²SCAN+rVV10 relaxation of a slab in our DFT code (32 atoms): 122 s on 16 vCPUs (AMD EPYC).", "r²SCAN+rVV10 single point of a slab in our DFT code (32 atoms): 66 s on 16 vCPUs (AMD EPYC)."]}